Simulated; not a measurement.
{"formula": "Bi4O4ICl3", "space_group": "P4mm", "property": "refractive index and optical absorption", "method": {"name": "r²SCAN with spin–orbit coupling, by independent particles, with the shift that would give HSE06's gap without the coupling, and without excitons, local fields or phonons", "program": "dft", "known_error": "In our tests it missed 15 measured gaps of compounds of Tl, Pb or Bi by 0.4 eV on average, mostly too low, and eight refractive indices were 4% too high."}, "notes": ["Each transition is smeared by 0.1 eV, which limits how well an onset is placed.", "Local fields would lower the index and the absorption most for light polarised perpendicular to its layers. In our tests on four layered semiconductors, that index less the one within the layers was 0.2 to 0.6 too high, so a large birefringence may be half the real one, and a small one many times too small or of the wrong sign.", "The remaining notes are on the crystal's structure and ground state.", "The gap in r²SCAN+rVV10 is typically 20 to 30% too narrow, by our tests.", "With spin–orbit coupling a gap in r²SCAN+rVV10 is usually too narrow, so it needn't be nearer the real one than the gap without."], "caution": "The crystal's structure or ground state is in some doubt; see the notes after the results.", "structure": {"cell": {"a": 3.911, "c": 15.735}, "sites": [["Bi", "1a", 0, 0, 0], ["Bi", "1a", 0, 0, 0.4646], ["Bi", "1b", 0.5, 0.5, 0.1581], ["Bi", "1b", 0.5, 0.5, 0.6232], ["O", "2c", 0.5, 0, 0.0791], ["O", "2c", 0.5, 0, 0.5439], ["I", "1a", 0, 0, 0.742], ["Cl", "1a", 0, 0, 0.2423], ["Cl", "1b", 0.5, 0.5, 0.3805], ["Cl", "1b", 0.5, 0.5, 0.9151]], "relaxed_in": "r²SCAN+rVV10", "starting_structure": "a calculated one, made by putting other elements into a structure from the Materials Project or the Crystallography Open Database and relaxing it with the learned potential PET-OMat"}, "values": {"refractive_index_at_long_wavelengths": 2.52, "electronic_permittivity": 6.36, "refractive_index_at_589_nm": 2.7, "refractive_index_at_589_nm_by_polarisation": {"across c": 2.79, "along c": 2.52}, "birefringence_at_long_wavelengths": 0.21, "birefringence_at_589_nm": 0.262, "abbe_number": null, "onset_of_direct_absorption_at_1_per_μm_eV": 2.66, "onset_above_band_gap_eV": 0.68, "onset_of_direct_absorption_at_10_per_μm_eV": 3.25, "direct_absorption_at_589_nm_per_μm": 0, "efficiency_of_an_ideal_solar_cell_0.5_μm_thick_by_direct_absorption_percent": 7.7}, "ground_state": {"method": "r²SCAN+rVV10", "program": "dft", "energy_above_hull_meV_per_atom": 7, "magnetic_order": "none"}, "notes_on_the_results": {"notes": ["Every transition is moved up by 0.48 eV, which without the coupling would make the least direct gap 3.00 eV, as in HSE06. The coupling narrows r²SCAN's least direct gap by 0.68 eV, to 1.84 eV, which the shift makes 2.33 eV. It narrows r²SCAN's band gap by 0.43 eV, and the same change turns the 2.41 eV in HSE06 into 1.98 eV.", "Direct absorption that is under 1 per μm, but can still matter in a thick piece, begins at the least direct gap of 2.33 eV.", "Some polarisation reaches 1 per μm at 2.63 eV, and at 2.79 eV all of them do, a spread of 0.16 eV. By axis, it is first reached at 2.63 eV across c and 2.79 eV along c.", "Up to 9 eV, the mean ε₂, smoothed by 0.1 eV, has peaks of 9.5 at 5.2 eV and 7.3 at 7.2 eV.", "The mean index rises by 0.1853 from 656 to 486 nm, for an Abbe number of 9.2, which doesn't count, since the crystal absorbs at or near those wavelengths.", "Sunlight (AM1.5G) offers 15.0 mA/cm² above the band gap of 1.98 eV, of which a film 500 nm thick on a mirror, with no reflection at its front, absorbs 5.1 by direct transitions. With only the radiative loss of a perfect absorber with that gap, a film's efficiency would be 7.7%. With so indirect a gap a real film also absorbs with a phonon's help, as silicon does, and could be far more efficient.", "Without the coupling, by the same functional and shift, absorption would reach 1 per μm at 3.34 eV, which is 0.93 eV above its band gap of 2.41 eV; the spread between polarisations would be 0.19 eV; the index at 589 nm would be 2.55; a film's efficiency would be 2.0%.", "The remaining notes are on the crystal's structure and ground state.", "The crystal's relaxation moved far from the starting structure."]}, "run_times": {"this_property": ["r²SCAN single point, 2 runs (12 atoms): 11 s (32 k-points) and 13 s (196 k-points) on 4 vCPUs (AMD EPYC).", "r²SCAN single point with band energies, 2 runs (12 atoms, 32 k-points): 7 s (bands at 7 k-points) and 12 s (bands at 41 k-points) on 4 vCPUs (AMD EPYC).", "HSE06 single point with band energies (12 atoms, 36 k-points, bands at 2 k-points): 17 s on 16 vCPUs (AMD EPYC).", "r²SCAN+SOC single point with band energies (12 atoms, 32 k-points, with a search for the band edges over many further k-points): 13 s on 16 vCPUs (AMD EPYC).", "r²SCAN+SOC single point with independent-particle optics (12 atoms, 98 k-points, 6,272-point k-mesh for the optics, 216 bands): 14 min on 16 vCPUs (AMD EPYC).", "r²SCAN single point with independent-particle optics (12 atoms, 98 k-points, 6,272-point k-mesh for the optics, 108 bands): 2.6 min on 16 vCPUs (AMD EPYC).", "r²SCAN single point with independent-particle optics (12 atoms, 64 k-points, 16-point k-mesh for the optics, 108 bands, k·p interpolation between the k-points): 31 s on 4 vCPUs (AMD EPYC).", "Together these used 4.6 vCPU-hours."]}}